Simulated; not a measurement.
{"material": "amorphous Si₀.₅Sm₀.₅O₁.₂₇N₀.₃₂ on Si₃Ge", "family": "amorphous insulators on silicon, germanium and other cubic channels", "design": {"channel": "Si3Ge", "host": "Si", "guest": "Sm", "share": 0.5, "nitrogen": 0.2}, "what": "one cell of amorphous Si₀.₅Sm₀.₅O₁.₂₇N₀.₃₂", "formula": "Sm21N13O54Si21", "method": "Quenched from the melt with the learned potential PET-MAD, which also gave the vibrations, and relaxed with its cell in r²SCAN (our DFT code). The gap with vibrations is from one snapshot, so its difference from the gap at rest is noisy. A gap is at Γ. It passes over one filled level for every 20 anions, and up to as many empty ones that are spread over fewer than ten atoms. The optical permittivity is from r²SCAN in VASP.", "check_against_measurements": {"summary": "This method failed its check, against internal photoemission from one group on 12 channels and photoemission from seven groups on silicon. Between channels, a change in the insulator's conduction edge over the channel's valence edge was 0.68 eV off (root mean square), where 0.5 was allowed and predicting no change gives 0.70. A change of insulator was 0.69 eV off for electrons, against 0.64, and 0.87 for holes, against 0.92. Without silica, both were about twice as far off as predicting no change. Against internal photoemission, the conduction edges of insulators other than silica lay 0.5 eV too low on silicon, on average, and 0.5 eV too high on germanium. Barriers for holes were 0.7 eV too high on average, and Al₂O₃'s and HfO₂'s on silicon 0.9 to 2.3 eV too high. Nine of the alloy channels weren't compared, SiGe among them. The channel's gap, which the barrier for electrons subtracts, is unchecked, as are the density, the permittivity and the bonds.", "properties": {}}, "known_limit": "Where our DFT code holds a lanthanide's 4f shell in the core, it uses pslibrary's PAW files with an added f projector. That projector was set by agreement with VASP, so a repeat in VASP isn't wholly independent.", "caveats": ["The learned potential treated Sm as Y. DFT has Sm with its 4f shell in the core, so the edges leave out any 4f levels.", "By our own rule, a cell is partly crystallised if its cations' strongest Bragg peak is over half a perfect crystal's. Glassy ones have 0.15 to 0.4 of it, and some lie between.", "The hybrid's gaps of these glasses can miss those of real films by about 2 eV either way. Silica's is 9.9 eV against a measured 8.9 (Afanas'ev and Stesmans, 2000)."], "quench_ps": 14.1, "partly_crystallised": false, "density_g_cm3": 5.168, "optical_permittivity_zz": 3.432, "gap_ev": {"r2scan": 3.794, "hse06": 4.679, "dielectric_dependent_pbe0": 5.752, "dielectric_dependent_pbe0_with_vibrations": 5.621}, "cations": {"Si": {"anions_around": 4.0, "median_bond_angstrom": 1.657}, "Sm": {"anions_around": 6.714, "median_bond_angstrom": 2.436}}, "largest_force_left_ev_angstrom": 0.029, "structure_from_learned_potential": {"lattice_angstrom": [[11.43, 0.0, 0.0], [0.0, 11.43, 0.0], [0.0, 0.0, 11.43]], "sites_fractional": [["Sm", 0.6299, 0.3761, 0.6268], ["O", 0.8805, 0.6422, 0.2863], ["N", 0.9051, 0.6734, 0.8621], ["Sm", 0.3332, 0.8974, 0.907], ["Si", 0.4806, 0.9119, 0.6522], ["Sm", 0.1702, 0.3678, 0.7534], ["O", 0.4568, 0.3685, 0.2314], ["Si", 0.35, 0.7416, 0.1371], ["Si", 0.5562, 0.7933, 0.3057], ["O", 0.3434, 0.6129, 0.5791], ["Si", 0.5563, 0.2913, 0.2958], ["N", 0.4001, 0.5829, 0.8155], ["Sm", 0.1119, 0.5908, 0.2346], ["Si", 0.6927, 0.064, 0.6634], ["Si", 0.8013, 0.7445, 0.2213], ["Si", 0.6048, 0.3736, 0.955], ["Sm", 0.9649, 0.7789, 0.4274], ["Sm", 0.6507, 0.8086, 0.0199], ["Si", 0.4981, 0.6138, 0.9254], ["O", 0.9295, 0.9878, 0.9061], ["O", 0.7325, 0.8649, 0.8478], ["O", 0.1462, 0.8455, 0.5732], ["O", 0.0979, 0.019, 0.1818], ["Sm", 0.8074, 0.4653, 0.2924], ["O", 0.0859, 0.5458, 0.771], ["O", 0.2483, 0.9504, 0.3557], ["Si", 0.4083, 0.2902, 0.5064], ["O", 0.1865, 0.416, 0.9473], ["O", 0.3266, 0.0744, 0.2044], ["N", 0.727, 0.9956, 0.0332], ["N", 0.8438, 0.7665, 0.0795], ["O", 0.5335, 0.1644, 0.2331], ["O", 0.6889, 0.3206, 0.2635], ["O", 0.9827, 0.9747, 0.4505], ["Sm", 0.1615, 0.0461, 0.5138], ["O", 0.0137, 0.2986, 0.6716], ["O", 0.0089, 0.0407, 0.662], ["N", 0.7404, 0.3322, 0.0078], ["O", 0.3268, 0.1039, 0.9544], ["Si", 0.8647, 0.4049, 0.9989], ["O", 0.1891, 0.9998, 0.8097], ["O", 0.2874, 0.2077, 0.7592], ["N", 0.5764, 0.5778, 0.6197], ["Sm", 0.2689, 0.7697, 0.4408], ["Sm", 0.0282, 0.3636, 0.4932], ["O", 0.5703, 0.9322, 0.3044], ["N", 0.4444, 0.7413, 0.0116], ["Sm", 0.4794, 0.1899, 0.7924], ["O", 0.1139, 0.7568, 0.3203], ["Si", 0.6215, 0.623, 0.4842], ["O", 0.3323, 0.1754, 0.4824], ["O", 0.8746, 0.1338, 0.1868], ["Si", 0.9161, 0.6598, 0.0106], ["O", 0.5691, 0.7479, 0.4447], ["O", 0.9864, 0.4, 0.3014], ["Sm", 0.9153, 0.9585, 0.122], ["N", 0.4184, 0.7459, 0.2706], ["O", 0.8893, 0.8495, 0.6228], ["O", 0.6041, 0.1711, 0.639], ["O", 0.3733, 0.4138, 0.4449], ["N", 0.653, 0.7213, 0.2148], ["O", 0.8501, 0.5449, 0.6889], ["Si", 0.1149, 0.3101, 0.0066], ["O", 0.1839, 0.272, 0.125], ["O", 0.9119, 0.4244, 0.8646], ["O", 0.225, 0.5764, 0.3961], ["O", 0.0517, 0.6379, 0.05], ["O", 0.9806, 0.3367, 0.0568], ["Si", 0.4473, 0.6301, 0.6837], ["Sm", 0.7028, 0.1676, 0.1179], ["Si", 0.8589, 0.5516, 0.5469], ["Sm", 0.0341, 0.2118, 0.2413], ["N", 0.2822, 0.6104, 0.1312], ["O", 0.9858, 0.582, 0.5014], ["Si", 0.2832, 0.5067, 0.5008], ["Sm", 0.4911, 0.5545, 0.2], ["O", 0.4449, 0.9896, 0.768], ["Si", 0.9123, 0.9825, 0.5715], ["O", 0.6222, 0.9387, 0.6367], ["Si", 0.9487, 0.5486, 0.7984], ["O", 0.6197, 0.5286, 0.378], ["O", 0.084, 0.1984, 0.4231], ["O", 0.605, 0.3627, 0.8104], ["Si", 0.227, 0.9734, 0.2133], ["Sm", 0.7389, 0.7225, 0.734], ["O", 0.4431, 0.325, 0.6385], ["Si", 0.7833, 0.9886, 0.8962], ["O", 0.4033, 0.9349, 0.5355], ["N", 0.1035, 0.2077, 0.9003], ["O", 0.4637, 0.7755, 0.6917], ["O", 0.1986, 0.7793, 0.8624], ["O", 0.5253, 0.2516, 0.9841], ["O", 0.2717, 0.8688, 0.1197], ["O", 0.7979, 0.0658, 0.5652], ["Sm", 0.4377, 0.0426, 0.3685], ["O", 0.1933, 0.4261, 0.5726], ["O", 0.8538, 0.5322, 0.0634], ["O", 0.815, 0.425, 0.4987], ["Sm", 0.0644, 0.858, 0.7551], ["Sm", 0.3759, 0.2271, 0.1086], ["Si", 0.2213, 0.128, 0.8586], ["N", 0.5374, 0.496, 0.0119], ["O", 0.7653, 0.6558, 0.5137], ["O", 0.537, 0.2702, 0.4366], ["Sm", 0.9407, 0.1694, 0.7898], ["O", 0.6213, 0.67, 0.8755], ["N", 0.7513, 0.0935, 0.7956], ["O", 0.8485, 0.8619, 0.2876], ["Sm", 0.2189, 0.608, 0.9378]]}, "structure_after_r2scan": {"lattice_angstrom": [[11.382, -0.121, 0.002], [-0.121, 11.76, -0.14], [0.002, -0.14, 11.51]], "sites_fractional": [["Sm", 0.6344, 0.3787, 0.6274], ["O", 0.8873, 0.648, 0.2792], ["N", 0.9127, 0.6756, 0.8577], ["Sm", 0.3367, 0.8936, 0.9124], ["Si", 0.4825, 0.9046, 0.651], ["Sm", 0.1836, 0.355, 0.7438], ["O", 0.4648, 0.3673, 0.2381], ["Si", 0.3494, 0.7399, 0.1383], ["Si", 0.5652, 0.7926, 0.3099], ["O", 0.3455, 0.6123, 0.5799], ["Si", 0.5591, 0.2941, 0.3088], ["N", 0.4085, 0.5772, 0.8085], ["Sm", 0.1058, 0.5895, 0.2373], ["Si", 0.6824, 0.0676, 0.6699], ["Si", 0.8083, 0.7463, 0.2184], ["Si", 0.6074, 0.3763, 0.9597], ["Sm", 0.968, 0.7895, 0.4297], ["Sm", 0.6448, 0.8037, 0.026], ["Si", 0.5009, 0.6071, 0.9224], ["O", 0.9016, 0.0061, 0.9074], ["O", 0.7188, 0.8701, 0.8472], ["O", 0.141, 0.8468, 0.5722], ["O", 0.1034, 0.0172, 0.1801], ["Sm", 0.8041, 0.4691, 0.2669], ["O", 0.0855, 0.5316, 0.7776], ["O", 0.2488, 0.9532, 0.3522], ["Si", 0.4074, 0.2904, 0.5126], ["O", 0.2026, 0.4071, 0.9406], ["O", 0.338, 0.0546, 0.1858], ["N", 0.7062, 0.9928, 0.0407], ["N", 0.8454, 0.7658, 0.0755], ["O", 0.5297, 0.1679, 0.2496], ["O", 0.6951, 0.3113, 0.2802], ["O", 0.9782, 0.9865, 0.4638], ["Sm", 0.1695, 0.06, 0.529], ["O", 0.0102, 0.2947, 0.6715], ["O", 0.0175, 0.0367, 0.6796], ["N", 0.7422, 0.346, 0.0215], ["O", 0.3298, 0.1288, 0.9321], ["Si", 0.8669, 0.4142, 0.9918], ["O", 0.1711, 0.9853, 0.8562], ["O", 0.2509, 0.1588, 0.7212], ["N", 0.5782, 0.5747, 0.614], ["Sm", 0.2773, 0.7711, 0.4436], ["Sm", 0.0168, 0.3666, 0.4938], ["O", 0.5946, 0.9257, 0.3254], ["N", 0.4379, 0.7282, 0.0094], ["Sm", 0.4839, 0.1825, 0.7976], ["O", 0.1213, 0.7568, 0.3231], ["Si", 0.6217, 0.6187, 0.4793], ["O", 0.3423, 0.1741, 0.4744], ["O", 0.8768, 0.1373, 0.1766], ["Si", 0.9228, 0.6657, 0.0061], ["O", 0.5622, 0.7365, 0.4434], ["O", 0.984, 0.4008, 0.2941], ["Sm", 0.9158, 0.9615, 0.113], ["N", 0.4237, 0.7646, 0.2654], ["O", 0.8845, 0.8555, 0.6278], ["O", 0.6019, 0.1702, 0.629], ["O", 0.3667, 0.4088, 0.4559], ["N", 0.6595, 0.7195, 0.22], ["O", 0.8571, 0.5539, 0.6794], ["Si", 0.1192, 0.3107, 0.9981], ["O", 0.1826, 0.275, 0.1186], ["O", 0.8912, 0.4331, 0.8539], ["O", 0.2379, 0.575, 0.3911], ["O", 0.0584, 0.6511, 0.0467], ["O", 0.9857, 0.3499, 0.039], ["Si", 0.4526, 0.6281, 0.6802], ["Sm", 0.6972, 0.1719, 0.1201], ["Si", 0.8593, 0.5582, 0.5378], ["Sm", 0.0393, 0.2124, 0.2425], ["N", 0.2847, 0.609, 0.1391], ["O", 0.9862, 0.5887, 0.491], ["Si", 0.2818, 0.5089, 0.5006], ["Sm", 0.4828, 0.554, 0.201], ["O", 0.4423, 0.9795, 0.7652], ["Si", 0.9171, 0.9856, 0.5883], ["O", 0.6216, 0.9433, 0.6299], ["Si", 0.948, 0.5497, 0.7936], ["O", 0.6202, 0.5274, 0.3721], ["O", 0.0899, 0.2045, 0.4271], ["O", 0.6111, 0.3602, 0.8164], ["Si", 0.2291, 0.9658, 0.2106], ["Sm", 0.7363, 0.7264, 0.7292], ["O", 0.4285, 0.3175, 0.65], ["Si", 0.7553, 0.9948, 0.9016], ["O", 0.4016, 0.9247, 0.5379], ["N", 0.1016, 0.2077, 0.895], ["O", 0.4802, 0.7701, 0.6878], ["O", 0.2173, 0.7682, 0.8416], ["O", 0.5317, 0.2558, 0.9918], ["O", 0.2636, 0.8562, 0.1194], ["O", 0.8107, 0.0758, 0.6039], ["Sm", 0.4438, 0.0293, 0.3647], ["O", 0.1827, 0.4408, 0.5712], ["O", 0.8642, 0.5394, 0.0574], ["O", 0.8111, 0.433, 0.4952], ["Sm", 0.0656, 0.8469, 0.7555], ["Sm", 0.3756, 0.2245, 0.1119], ["Si", 0.2089, 0.1181, 0.8511], ["N", 0.5356, 0.495, 0.0104], ["O", 0.7651, 0.6579, 0.508], ["O", 0.541, 0.2899, 0.4502], ["Sm", 0.9233, 0.1732, 0.7927], ["O", 0.6256, 0.6639, 0.8779], ["N", 0.7066, 0.0983, 0.8126], ["O", 0.8562, 0.8637, 0.2818], ["Sm", 0.2268, 0.6037, 0.9349]]}, "run_times": ["r²SCAN and HSE06 on the channel's crystal in our DFT code (8 atoms): 120 s on 16 vCPUs (Intel Xeon).", "melt, quench and vibrations of the glass with PET-MAD, 6 runs (109 atoms): 1,698 to 2,359 s each on 4 vCPUs (AMD EPYC).", "r²SCAN relaxation of the glass in our DFT code, 6 runs (109 atoms): 157 to 579 s each on 16 vCPUs (AMD EPYC, Intel Xeon).", "levels of the glass in our DFT code, once with HSE06 and twice with dielectric-dependent PBE0, 6 runs (109 atoms): 177 to 545 s each on 16 vCPUs (AMD EPYC, Intel Xeon).", "melt and quench of the insulator on the channel with PET-MAD, 10 runs (227 atoms): 694 to 3,083 s each on 16 vCPUs (AMD EPYC, Intel Xeon).", "r²SCAN relaxation of the stack in our DFT code, 10 runs (227 atoms): 159 to 442 s each on 16 vCPUs (AMD EPYC, Intel Xeon)."]}